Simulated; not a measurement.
{"formula": "Rb2PbInCl5", "space_group": "Cmc2_1", "property": "Bader charges", "method": {"name": "r²SCAN+rVV10, with Bader's analysis of the density", "program": "our DFT code", "known_error": "In our tests on over 100 crystals, our DFT code's and VASP's mean charges of an element differed by 0.01 e in the median, and by about 0.3 e at most, in perchlorates, where our DFT code's match a calculation with all the electrons."}, "notes": ["Sites are numbered by element in the order of the structure's list, and are given only where an element's atoms differ by 0.05 e or more.", "A Bader charge is not an oxidation state: in a salt it's usually smaller, and in an alloy it also counts how the atoms share the space.", "Our own script averages the atoms' charges, and gives any maximum of the density on a bond between two like atoms of a non-metal or metalloid to those atoms.", "The values leave out spin–orbit coupling.", "The remaining notes are on the crystal's structure and ground state.", "Without spin–orbit coupling, the gap in r²SCAN+rVV10 of a halide of Tl or Pb is typically about 10% too narrow.", "With spin–orbit coupling a gap in r²SCAN+rVV10 is usually too narrow, so it needn't be nearer the real one than the gap without."], "caution": "The crystal's structure or ground state is in some doubt; see the notes after the results.", "structure": {"cell": {"a": 4.271, "b": 21.849, "c": 12.222}, "sites": [["Rb", "4a", 0, 0.1161, 0], ["Rb", "4a", 0, 0.1208, 0.4236], ["Pb", "4a", 0, 0.2237, 0.7154], ["In", "4a", 0, 0.4956, 0.205], ["Cl", "4a", 0, 0.0918, 0.717], ["Cl", "4a", 0, 0.2903, 1.0577], ["Cl", "4a", 0, 0.2891, 0.3742], ["Cl", "4a", 0, 0.3535, 0.7137], ["Cl", "4a", 0, 0.4996, 0.9317]], "relaxed_in": "r²SCAN+rVV10", "starting_structure": "a calculated one from the Alexandria database"}, "values": {"mean_charges_e": {"Rb": 0.87, "Pb": 1.31, "In": 0.73, "Cl": -0.76}, "charges_of_unlike_sites_e": {"Cl1": -0.73, "Cl2": -0.73, "Cl3": -0.73, "Cl4": -0.78, "Cl5": -0.8}, "mean_basin_volumes_Å3": {"Rb": 28.7, "Pb": 24.0, "In": 32.8, "Cl": 34.2}}, "ground_state": {"method": "r²SCAN+rVV10", "program": "our DFT code", "energy_above_hull_meV_per_atom": 64, "magnetic_order": "none"}, "notes_on_the_results": {"notes": ["The remaining notes are on the crystal's structure and ground state.", "The crystal's relaxation moved far from the starting structure."]}, "run_times": {"this_property": ["Our DFT code, r²SCAN+rVV10 single point with Bader charges (18 atoms, 81 k-points): 25 s on 16 vCPUs (Intel Xeon)."]}}